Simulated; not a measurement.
{"material": "amorphous Si₀.₈Al₀.₂O₁.₆₃N₀.₁₈ on Si", "family": "amorphous insulators on silicon, germanium and other cubic channels", "design": {"channel": "Si", "host": "Si", "guest": "Al", "share": 0.2, "nitrogen": 0.1}, "what": "one cell of amorphous Si₀.₈Al₀.₂O₁.₆₃N₀.₁₈", "formula": "Al8N8O68Si34", "method": "Quenched from the melt with the learned potential PET-MAD, which also gave the vibrations, and relaxed with its cell in r²SCAN (our DFT code). The gap with vibrations is from one snapshot, so its difference from the gap at rest is noisy. A gap is at Γ. It passes over one filled level for every 20 anions, and up to as many empty ones that are spread over fewer than ten atoms. The optical permittivity is from r²SCAN in VASP.", "check_against_measurements": {"summary": "This method failed its check, against internal photoemission from one group on 12 channels and photoemission from seven groups on silicon. Between channels, a change in the insulator's conduction edge over the channel's valence edge was 0.68 eV off (root mean square), where 0.5 was allowed and predicting no change gives 0.70. A change of insulator was 0.69 eV off for electrons, against 0.64, and 0.87 for holes, against 0.92. Without silica, both were about twice as far off as predicting no change. Against internal photoemission, the conduction edges of insulators other than silica lay 0.5 eV too low on silicon, on average, and 0.5 eV too high on germanium. Barriers for holes were 0.7 eV too high on average, and Al₂O₃'s and HfO₂'s on silicon 0.9 to 2.3 eV too high. Nine of the alloy channels weren't compared, SiGe among them. The channel's gap, which the barrier for electrons subtracts, is unchecked, as are the density, the permittivity and the bonds.", "properties": {}}, "caveats": ["By our own rule, a cell is partly crystallised if its cations' strongest Bragg peak is over half a perfect crystal's. Glassy ones have 0.15 to 0.4 of it, and some lie between.", "The hybrid's gaps of these glasses can miss those of real films by about 2 eV either way. Silica's is 9.9 eV against a measured 8.9 (Afanas'ev and Stesmans, 2000)."], "quench_ps": 13.8, "partly_crystallised": false, "density_g_cm3": 2.361, "optical_permittivity_zz": 2.336, "gap_ev": {"r2scan": 5.229, "hse06": 6.255, "dielectric_dependent_pbe0": 8.757, "dielectric_dependent_pbe0_with_vibrations": 8.346}, "cations": {"Al": {"anions_around": 4.125, "median_bond_angstrom": 1.788}, "Si": {"anions_around": 3.971, "median_bond_angstrom": 1.629}}, "largest_force_left_ev_angstrom": 0.02, "structure_from_learned_potential": {"lattice_angstrom": [[11.849, 0.0, 0.0], [0.0, 11.849, 0.0], [0.0, 0.0, 11.849]], "sites_fractional": [["O", 0.5394, 0.8741, 0.383], ["O", 0.117, 0.2646, 0.4135], ["O", 0.3781, 0.9346, 0.5765], ["O", 0.4665, 0.3398, 0.5191], ["Si", 0.0399, 0.0505, 0.7153], ["Si", 0.8687, 0.2298, 0.0913], ["Al", 0.5925, 0.4641, 0.7232], ["Si", 0.0238, 0.6063, 0.0421], ["O", 0.5812, 0.1729, 0.0395], ["O", 0.7292, 0.4666, 0.6851], ["O", 0.1158, 0.2752, 0.9858], ["Si", 0.6437, 0.7012, 0.0936], ["O", 0.7189, 0.0733, 0.3392], ["O", 0.789, 0.2183, 0.9766], ["Al", 0.122, 0.5728, 0.3556], ["Si", 0.5824, 0.5389, 0.9902], ["Al", 0.4375, 0.9944, 0.7017], ["O", 0.1088, 0.8595, 0.3141], ["O", 0.4107, 0.0366, 0.271], ["Si", 0.9892, 0.2401, 0.7137], ["O", 0.3357, 0.8564, 0.1715], ["Si", 0.0817, 0.3569, 0.0927], ["O", 0.2512, 0.6288, 0.9278], ["Si", 0.4756, 0.6737, 0.627], ["O", 0.6092, 0.7143, 0.2252], ["O", 0.7238, 0.8014, 0.0466], ["Si", 0.3943, 0.3973, 0.0691], ["O", 0.3638, 0.7083, 0.561], ["O", 0.4571, 0.1475, 0.6817], ["O", 0.7801, 0.2215, 0.1923], ["O", 0.6881, 0.5685, 0.0717], ["O", 0.9093, 0.5814, 0.1111], ["O", 0.6847, 0.0046, 0.9516], ["Si", 0.206, 0.3203, 0.325], ["O", 0.4408, 0.536, 0.3984], ["O", 0.0176, 0.5076, 0.2808], ["N", 0.0293, 0.6527, 0.8998], ["O", 0.5146, 0.3493, 0.7541], ["O", 0.521, 0.4239, 0.0184], ["Si", 0.0645, 0.1513, 0.9579], ["Si", 0.4276, 0.9558, 0.1577], ["Si", 0.7666, 0.4194, 0.411], ["O", 0.3915, 0.2632, 0.1005], ["Si", 0.2244, 0.9692, 0.8586], ["N", 0.9395, 0.3541, 0.1236], ["O", 0.1559, 0.989, 0.7403], ["O", 0.455, 0.6887, 0.763], ["O", 0.7502, 0.8653, 0.3027], ["Si", 0.0885, 0.7095, 0.5888], ["N", 0.0066, 0.1519, 0.8217], ["Si", 0.8556, 0.4542, 0.6457], ["Si", 0.6503, 0.8361, 0.6762], ["Si", 0.0549, 0.5722, 0.7815], ["O", 0.0825, 0.6327, 0.4797], ["O", 0.1741, 0.8167, 0.5714], ["O", 0.3278, 0.2631, 0.3327], ["O", 0.5736, 0.9434, 0.6991], ["O", 0.6337, 0.1758, 0.8229], ["Si", 0.6168, 0.8448, 0.2777], ["Al", 0.336, 0.5385, 0.2986], ["O", 0.7569, 0.2843, 0.4029], ["Si", 0.0342, 0.956, 0.3768], ["O", 0.8018, 0.4688, 0.2874], ["Si", 0.9049, 0.8706, 0.6016], ["O", 0.8974, 0.3307, 0.6968], ["O", 0.3706, 0.4796, 0.1712], ["O", 0.5095, 0.5364, 0.6111], ["O", 0.5995, 0.5497, 0.8485], ["O", 0.3995, 0.0418, 0.0533], ["Si", 0.6791, 0.1425, 0.9484], ["O", 0.2393, 0.6562, 0.2956], ["N", 0.5344, 0.6799, 0.993], ["N", 0.0425, 0.1591, 0.6131], ["Si", 0.5122, 0.4605, 0.4816], ["Si", 0.2063, 0.4974, 0.9375], ["O", 0.3131, 0.4175, 0.9604], ["O", 0.1342, 0.4642, 0.8219], ["Al", 0.4314, 0.9682, 0.4136], ["O", 0.9692, 0.1381, 0.0559], ["O", 0.6585, 0.7681, 0.7998], ["N", 0.1124, 0.49, 0.0477], ["O", 0.957, 0.9027, 0.4824], ["O", 0.6439, 0.467, 0.449], ["Si", 0.6889, 0.9342, 0.07], ["Al", 0.2399, 0.8085, 0.2759], ["Si", 0.4463, 0.1653, 0.0215], ["Al", 0.4452, 0.1782, 0.316], ["Si", 0.7037, 0.2035, 0.3043], ["Si", 0.1525, 0.7247, 0.9469], ["O", 0.26, 0.1865, 0.5624], ["O", 0.7701, 0.8581, 0.6179], ["O", 0.1042, 0.7172, 0.0784], ["Si", 0.5587, 0.6928, 0.8527], ["Si", 0.3019, 0.8279, 0.5318], ["O", 0.9441, 0.5341, 0.7105], ["O", 0.129, 0.0403, 0.442], ["Si", 0.1411, 0.1619, 0.5021], ["O", 0.3169, 0.8607, 0.3995], ["N", 0.5696, 0.9206, 0.1551], ["O", 0.4213, 0.1969, 0.8909], ["O", 0.7863, 0.9985, 0.1381], ["O", 0.1656, 0.058, 0.9486], ["Al", 0.4031, 0.21, 0.5502], ["O", 0.5737, 0.2358, 0.2822], ["O", 0.9378, 0.9658, 0.6962], ["O", 0.8592, 0.4535, 0.5091], ["O", 0.1371, 0.6411, 0.697], ["Si", 0.8112, 0.989, 0.2756], ["O", 0.193, 0.8448, 0.905], ["O", 0.3536, 0.9753, 0.8205], ["Si", 0.509, 0.2207, 0.789], ["Si", 0.9107, 0.4758, 0.2043], ["O", 0.5855, 0.7447, 0.5939], ["O", 0.4571, 0.1118, 0.4538], ["O", 0.2223, 0.4551, 0.3597], ["O", 0.1584, 0.315, 0.1976], ["O", 0.9662, 0.753, 0.6333], ["N", 0.943, 0.0236, 0.2973]]}, "structure_after_r2scan": {"lattice_angstrom": [[11.727, -0.202, 0.158], [-0.202, 11.948, -0.164], [0.158, -0.164, 11.906]], "sites_fractional": [["O", 0.5408, 0.8806, 0.3823], ["O", 0.1167, 0.2581, 0.4115], ["O", 0.3773, 0.9301, 0.5774], ["O", 0.4643, 0.3378, 0.5212], ["Si", 0.0452, 0.0449, 0.7131], ["Si", 0.868, 0.233, 0.0896], ["Al", 0.5867, 0.4604, 0.7205], ["Si", 0.0285, 0.6066, 0.0521], ["O", 0.5756, 0.1824, 0.0397], ["O", 0.7265, 0.4462, 0.6899], ["O", 0.1191, 0.2805, 0.9816], ["Si", 0.6395, 0.711, 0.0857], ["O", 0.7285, 0.074, 0.3387], ["O", 0.7882, 0.2255, 0.9765], ["Al", 0.1282, 0.5644, 0.3603], ["Si", 0.5847, 0.5455, 0.9818], ["Al", 0.4376, 0.9926, 0.7014], ["O", 0.109, 0.8466, 0.3186], ["O", 0.406, 0.0333, 0.278], ["Si", 0.9872, 0.2296, 0.707], ["O", 0.3345, 0.8549, 0.171], ["Si", 0.0858, 0.36, 0.0922], ["O", 0.254, 0.6393, 0.9285], ["Si", 0.4703, 0.6704, 0.6275], ["O", 0.6002, 0.7233, 0.2165], ["O", 0.7198, 0.8128, 0.0389], ["Si", 0.3972, 0.4043, 0.0621], ["O", 0.3599, 0.703, 0.5616], ["O", 0.4547, 0.1448, 0.6839], ["O", 0.7794, 0.2234, 0.1927], ["O", 0.6903, 0.5827, 0.061], ["O", 0.9129, 0.5805, 0.1231], ["O", 0.6808, 0.0144, 0.9525], ["Si", 0.2063, 0.3148, 0.321], ["O", 0.4447, 0.5298, 0.3991], ["O", 0.0218, 0.5032, 0.2845], ["N", 0.0291, 0.6506, 0.9121], ["O", 0.5048, 0.3475, 0.7571], ["O", 0.5275, 0.4275, 0.0105], ["Si", 0.0654, 0.1565, 0.9528], ["Si", 0.4246, 0.9591, 0.1601], ["Si", 0.7692, 0.4181, 0.4171], ["O", 0.3838, 0.2731, 0.0932], ["Si", 0.2236, 0.9711, 0.8587], ["N", 0.9414, 0.3565, 0.1235], ["O", 0.1633, 0.991, 0.7386], ["O", 0.4471, 0.6873, 0.7629], ["O", 0.7502, 0.8687, 0.2907], ["Si", 0.0846, 0.7031, 0.5915], ["N", 0.0103, 0.1512, 0.8168], ["Si", 0.856, 0.4467, 0.6505], ["Si", 0.6475, 0.838, 0.6743], ["Si", 0.0517, 0.5729, 0.7906], ["O", 0.0909, 0.616, 0.4894], ["O", 0.1711, 0.8118, 0.5727], ["O", 0.3273, 0.2581, 0.3248], ["O", 0.5743, 0.9459, 0.6962], ["O", 0.6309, 0.1819, 0.8243], ["Si", 0.6146, 0.8523, 0.2724], ["Al", 0.3425, 0.536, 0.2986], ["O", 0.7586, 0.2839, 0.4068], ["Si", 0.0378, 0.9507, 0.3723], ["O", 0.8029, 0.4669, 0.294], ["Si", 0.9065, 0.8662, 0.5994], ["O", 0.9059, 0.3251, 0.6868], ["O", 0.3784, 0.4862, 0.167], ["O", 0.5062, 0.5349, 0.6125], ["O", 0.597, 0.5555, 0.8398], ["O", 0.3942, 0.0472, 0.0625], ["Si", 0.6748, 0.1505, 0.9483], ["O", 0.2453, 0.65, 0.2991], ["N", 0.5303, 0.6811, 0.989], ["N", 0.0404, 0.1456, 0.6075], ["Si", 0.5114, 0.4578, 0.4831], ["Si", 0.2112, 0.5065, 0.9373], ["O", 0.3194, 0.4304, 0.955], ["O", 0.1376, 0.4724, 0.8236], ["Al", 0.4285, 0.9667, 0.4164], ["O", 0.9668, 0.1433, 0.0501], ["O", 0.6518, 0.7744, 0.7969], ["N", 0.1185, 0.4937, 0.051], ["O", 0.9602, 0.9078, 0.4843], ["O", 0.6461, 0.4655, 0.4558], ["Si", 0.6887, 0.9443, 0.0677], ["Al", 0.2407, 0.8004, 0.2763], ["Si", 0.4395, 0.1695, 0.0238], ["Al", 0.443, 0.1738, 0.3242], ["Si", 0.7067, 0.2007, 0.3074], ["Si", 0.1527, 0.7296, 0.9527], ["O", 0.2566, 0.1898, 0.5623], ["O", 0.7696, 0.8588, 0.6153], ["O", 0.1103, 0.7197, 0.0864], ["Si", 0.5522, 0.6948, 0.8493], ["Si", 0.3013, 0.8209, 0.5319], ["O", 0.9388, 0.5291, 0.7235], ["O", 0.1393, 0.0364, 0.4324], ["Si", 0.1416, 0.1567, 0.4964], ["O", 0.3184, 0.8517, 0.4006], ["N", 0.5681, 0.9297, 0.1553], ["O", 0.4153, 0.191, 0.8929], ["O", 0.7907, 0.0058, 0.134], ["O", 0.1653, 0.0644, 0.9449], ["Al", 0.4021, 0.2086, 0.5582], ["O", 0.5753, 0.2279, 0.2893], ["O", 0.9454, 0.9519, 0.7024], ["O", 0.8612, 0.4549, 0.5146], ["O", 0.1277, 0.6494, 0.7055], ["Si", 0.8199, 0.9906, 0.2693], ["O", 0.1835, 0.8505, 0.9076], ["O", 0.3561, 0.9711, 0.8233], ["Si", 0.5048, 0.2205, 0.7917], ["Si", 0.9133, 0.4742, 0.2097], ["O", 0.5814, 0.7442, 0.593], ["O", 0.4525, 0.1107, 0.4592], ["O", 0.2265, 0.4492, 0.3577], ["O", 0.1576, 0.3143, 0.1951], ["O", 0.9566, 0.7442, 0.6197], ["N", 0.9539, 0.0142, 0.2905]]}, "run_times": ["r²SCAN and HSE06 on the channel's crystal in our DFT code (8 atoms): 26 s on 16 vCPUs (Intel Xeon).", "melt, quench and vibrations of the glass with PET-MAD, 6 runs (118 atoms): 1,769 to 3,896 s each on 4 vCPUs (AMD EPYC).", "r²SCAN relaxation of the glass in our DFT code, 6 runs (118 atoms): 90 to 330 s each on 16 vCPUs (AMD EPYC, Intel Xeon).", "levels of the glass in our DFT code, once with HSE06 and twice with dielectric-dependent PBE0, 6 runs (118 atoms): 316 to 517 s each on 16 vCPUs (AMD EPYC, Intel Xeon).", "melt and quench of the insulator on the channel with PET-MAD, 10 runs (230 atoms): 725 to 2,435 s each on 16 vCPUs (AMD EPYC, Intel Xeon).", "r²SCAN relaxation of the stack in our DFT code, 10 runs (230 atoms): 110 to 191 s each on 16 vCPUs (AMD EPYC, Intel Xeon)."]}